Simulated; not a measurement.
{"formula": "Ga2(HPO3)3·4H2O", "space_group": "P2_1", "property": "effective masses", "method": {"name": "r²SCAN without spin–orbit coupling or phonons, as the bare bands' conductivity masses, averaged over each edge's carriers at 300 K", "program": "The DFT code and BoltzTraP2 26.3.1", "known_error": "We have no test on bands as narrow as its holes', whose masses depend strongly on the functional, and whose real carriers often hop as small polarons, while in our tests the electrons' masses of 12 semiconductors were 8% off HSE06's."}, "notes": ["A carrier's mass is the harmonic mean over directions.", "The distance to the next band is the least at one k-point, among the states within 0.1 eV of the edge.", "A density-of-states mass gives the effective density of states at 300 K, and can lie under the conductivity mass where a band isn't parabolic.", "Values are capped at 50 mₑ. A heavier mass is only rough, and the interpolation's noise can make it far too light.", "Coordinates of k are in the reciprocal axes of the conventional cell.", "The remaining notes are on the crystal's structure and ground state.", "The gap in r²SCAN is typically 20 to 30% too narrow, by our tests."], "structure": {"cell": {"a": 7.648, "b": 10.021, "c": 8.148, "beta": 110.85}, "sites": [["Ga", "2a", 0.0668, 0, 0.0237], ["Ga", "2a", 0.4131, 0.7708, 0.6217], ["H", "2a", 0.0426, 0.7337, 0.4554], ["H", "2a", 0.1055, 0.1603, 0.3684], ["H", "2a", 0.1235, 0.8228, 0.3363], ["H", "2a", 0.1594, 0.5922, 0.2949], ["H", "2a", 0.2337, 0.4513, 0.2478], ["H", "2a", 0.2576, 0.24, 0.5117], ["H", "2a", 0.2655, 0.0274, 0.6011], ["H", "2a", 0.2745, 0.9462, 0.7719], ["H", "2a", 0.3467, 0.6732, 0.0793], ["H", "2a", 0.3857, 0.3115, 0.9259], ["H", "2a", 0.4729, 0.4584, 0.7914], ["P", "2a", 0.2221, 0.7191, 0.9173], ["P", "2a", 0.2548, 0.2762, 1.0019], ["P", "2a", 0.4542, 0.9711, 0.3421], ["O", "2a", 0.0393, 0.6435, 0.8774], ["O", "2a", 0.0856, 0.3661, 0.919], ["O", "2a", 0.1281, 0.5134, 0.22], ["O", "2a", 0.1532, 0.7495, 0.4213], ["O", "2a", 0.1506, 0.1814, 0.4938], ["O", "2a", 0.1999, 0.8698, 0.931], ["O", "2a", 0.2151, 0.1297, 0.9554], ["O", "2a", 0.241, 0.9736, 0.2612], ["O", "2a", 0.3102, 0.6897, 0.7806], ["O", "2a", 0.3274, 0.9528, 0.6784], ["O", "2a", 0.3429, 0.304, 0.1997], ["O", "2a", 0.4655, 0.5964, 0.5526], ["O", "2a", 0.4841, 0.3462, 0.5427]], "relaxed_in": "r²SCAN", "starting_structure": "a measured one from the Crystallography Open Database"}, "values": {"electron_mass_mₑ": 1.2, "electron_masses_by_direction_mₑ": {"along b": 0.81, "at 4° from a": 0.95, "at 4° from the normal to the ab plane": 5.2}, "electron_density_of_states_mass_mₑ": 1.5, "effective_density_of_conduction_states_at_300_K_per_cm3": 4.8e+19, "conduction_bottom_at": "Γ", "distance_to_the_next_conduction_band_eV": 0.66, "hole_mass_mₑ": 30, "hole_masses_by_direction_mₑ": {"along b": 23, "along [101]": 24, "at 5° from [10−1]": "over 50"}, "hole_density_of_states_mass_mₑ": 20, "effective_density_of_valence_states_at_300_K_per_cm3": 2.3e+21, "valence_top_at": "near k = (0.05, 0, −0.22)", "distance_to_the_next_valence_band_eV": 0.0}, "ground_state": {"method": "r²SCAN", "program": "dft", "energy_above_hull_meV_per_atom": 3, "magnetic_order": "none"}, "notes_on_the_results": {"notes": ["The valence band comes within 0.02 eV of its top at Γ too.", "Holes, whose edge lies at a point near k = (0.05, 0, −0.22): 22.6 mₑ along b, 23.7 along [101] and 81 at 5° from [10−1], with a harmonic mean of 30.4. Their band comes within 0.02 eV of that edge at Γ, where the gap counts as direct. Their density-of-states mass, with all bands and valleys, is 20.2 mₑ. At the edge's own wavevector, the next band lies 0.06 eV lower. Among the states within 0.1 eV of the edge, that vertical distance falls to zero."]}, "run_times": {"this_property": ["r²SCAN single point with band energies, 6 runs (58 atoms, 20 k-points): from 13 s (bands at 1 k-point) to 3.5 min (bands at 320 k-points) on 16 vCPUs (AMD EPYC), summing to 11 min.", "BoltzTraP2, band interpolation and Boltzmann transport (58 atoms, 10 bands, 465 irreducible k-points): 4 s on 4 vCPUs (Intel Xeon).", "Together these used 2.9 vCPU-hours."]}}